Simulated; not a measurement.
{"formula": "CaC2", "space_group": "I4/mmm", "property": "the cohesive energy, and the share of it that comes from correlation", "method": {"name": "AFQMC on cohesion, starting from the crystal as relaxed in r²SCAN", "program": "Our DFT code; VASP 6.6.1", "as_run": ["Our DFT code calculated the energy by auxiliary-field quantum Monte Carlo (AFQMC) for the structure that r²SCAN relaxed, in a supercell of 15 atoms at one k-point, with a basis made from PBEsol's orbitals. VASP carried it to the infinite crystal by the random-phase approximation (RPA) on Hartree–Fock orbitals."], "by_quantity": ["cohesive energy: AFQMC"], "in_general": "Auxiliary-field quantum Monte Carlo (AFQMC), without a constraint, in a supercell of up to 168 electrons, carried to the infinite crystal by Hartree–Fock and the random-phase approximation (RPA). It leaves out vibrations and spin–orbit coupling. Our DFT code does the random walk, with harder atomic datasets than a ground state's, at their own cutoff. VASP gives Hartree–Fock and the RPA. Our own scripts choose the supercells, extrapolate in the basis and the k-mesh, and add the parts.", "caveats": ["The error is judged from tests against measurements, the walk's noise and the supercell's shape."]}, "notes": ["Our DFT code calculated the energy by auxiliary-field quantum Monte Carlo (AFQMC) for the structure that r²SCAN relaxed, in a supercell of 15 atoms at one k-point, with a basis made from PBEsol's orbitals. VASP carried it to the infinite crystal by the random-phase approximation (RPA) on Hartree–Fock orbitals.", "The error is judged from tests against measurements, the walk's noise and the supercell's shape. Much of it cancels between two forms of one formula, whose corrections have differed by about 0.02 eV per atom in our runs. The walk had 260 orbitals, and was carried to a complete basis by walking with more for each electron in a cell of 3 atoms."], "values": {"cohesive_energy_by_AFQMC_in_eV_per_atom": 5.8, "correction_by_AFQMC_to_the_cohesive_energy_in_eV_per_atom": -0.11, "share_of_the_cohesive_energy_that_comes_from_correlation_in_%": 28}, "structure": {"cell": {"a": 3.866, "c": 6.393}, "sites": [["Ca", "2a", 0, 0, 0], ["C", "4e", 0, 0, 0.4021]], "relaxed_in": "r²SCAN", "starting_structure": "a calculated one from the Materials Project"}, "notes_on_the_results": {"notes": ["Cohesive energy by AFQMC: 5.80 ± 0.06 eV per atom, from free atoms that are calculated in the same way, without zero-point motion.", "r²SCAN itself gives 5.91 eV per atom, so the correction by AFQMC is −0.11 ± 0.06.", "On the same structure, Hartree–Fock gives 4.18 eV per atom, and with the RPA's correlation on its orbitals it gives 5.50. The walk adds 0.30 to that, since at a complete basis the RPA overstates the free atoms' correlation more than the crystal's. So correlation gives 28 ± 1% of the cohesive energy."], "on_the_method": {"uncertainty_of_the_calculation": {"cohesive energy": "0.06 eV per atom"}}}, "run_times": {"this_calculation": ["Our DFT code, PBEsol ground state (3 atoms, 4×4×4 k-mesh): 1 s on 4 vCPUs (Intel Xeon).", "Our DFT code, free-projection AFQMC energy with its PBEsol orbitals (15 atoms, 1 k-point, 80 correlated electrons, 260 orbitals, statistical error of 0.7 meV per atom): 18 min on 32 vCPUs (AMD EPYC).", "Our DFT code, free-projection AFQMC energy with its PBEsol orbitals, 3 runs (3 atoms, 1 k-point, 16 correlated electrons): from 22 s (52 orbitals, statistical error of 1.4 meV per atom) to 2.5 min (184 orbitals, statistical error of 1.7 meV per atom) on 16 vCPUs (AMD EPYC), summing to 3.8 min."]}}